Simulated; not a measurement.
{"formula": "K2ThGeTe4", "space_group": "P2/m", "property": "band gap", "method": {"name": "HSE06, without phonons or spin–orbit coupling, but for the values that name the coupling", "program": "dft", "known_error": "In our tests on 150 semiconductors to which it gave 1 to 4 eV, HSE06 missed the measured gap by 0.3 eV on average, and was up to about 1 eV too narrow in ionic ones."}, "notes": ["The change that spin–orbit coupling makes to the gap is from HSE06 made self-consistent with it.", "In our tests on 16 gaps under 4 eV, HSE06 with the coupling was 0.2 eV narrower than measured on average, and it can be 1 eV narrower in an ionic crystal.", "Coordinates of k are in the reciprocal axes of the conventional cell."], "structure": {"cell": {"a": 7.804, "b": 4.526, "c": 8.426, "beta": 107.7}, "sites": [["K", "1a", 0, 0, 0], ["K", "1e", 0.5, 0.5, 0], ["Th", "1f", 0, 0.5, 0.5], ["Ge", "1g", 0.5, 0, 0.5], ["Te", "2m", 0.2457, 0, 0.7119], ["Te", "2n", 0.2695, 0.5, 0.2953]], "relaxed_in": "r²SCAN+rVV10", "starting_structure": "a calculated one from the Alexandria database"}, "values": {"band_gap_eV": 1.7, "gap_type": "indirect", "valence_top_at": "zone-boundary point k = (0, 0.5, 0)", "conduction_bottom_at": "Γ", "least_direct_gap_eV": 1.92, "least_direct_gap_at": "zone-boundary point k = (0.5, 0, −0.5)", "band_gap_with_spin_orbit_eV": 1.64, "least_direct_gap_with_spin_orbit_eV": 1.8}, "ground_state": {"method": "r²SCAN+rVV10", "program": "dft", "energy_above_hull_meV_per_atom": 55, "band_gap_eV": 1.48, "band_gap_with_spin_orbit_eV": 1.42, "magnetic_order": "none"}, "run_times": {"this_property": ["HSE06 single point with band energies, 2 runs (8 atoms): 12 s (18 k-points, bands at 2 k-points) and 35 s (54 k-points, bands at 8 k-points) on 16 vCPUs (Intel Xeon).", "HSE06+SOC single point with band energies (8 atoms, 18 k-points, bands at 2 k-points): 1.7 min on 16 vCPUs (Intel Xeon).", "Together these used 40 vCPU-minutes."]}}